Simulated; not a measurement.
{"material": "amorphous Zr₈₆Ba₁₄ oxide", "family": "optical oxide films and glasses", "design": {"base": "Zr", "second": "Ba", "second_percent": 14, "third": null, "third_percent": 0, "fourth": null, "fourth_percent": 0}, "nominal_atomic_percent": {"Ba": 4.9, "O": 65.03, "Zr": 30.07}, "method": "One cell of this glass, which learned potentials quenched from the melt and DFT then relaxed. One cell's values scatter about the glass's. Springs kept the hot anions from pairing. So fast a quench leaves more disorder than a real glass has, and the composition may really crystallise or unmix. VASP then calculated the cells in r²SCAN+rVV10 at one k-point, without spin. A cell counts as relaxed if no force is over 0.15 eV/Å. A learned potential proposes how the ions follow a strain or a field, and directions in which it slides are pinned. That can leave one cell's modulus a fifth too high. The moduli are Voigt's averages, an upper bound. Neighbours are counted within 1.32 times the cation's usual distance to its three nearest anions, and their means are over the cations. The mean bond length averages each kind of bond's median. The formation energy is from the elements' crystals and molecules, whose runs had their own cutoff and k-meshes, with no correction. The electrons' responses are plain r²SCAN's. The spectrum is of independent electrons on a finer mesh, with the empty bands raised by HSE06's shift. Tauc's line is fitted where α is 30,000 to 200,000 per cm, and no gap is given where it ends well below the cells' lowest transitions. The index is at 633 nm, from ε∞ in a finite field, with that spectrum's dispersion.", "check_against_measurements": {"summary": "Against measurements on dense films and bulk glasses of oxides and oxynitrides, this method's mean error, and its root-mean-square error in a change, were: density 1% low and 5% (45 cases); Young's modulus 18% low and 21% (29 cases); index 1% high and 3% (34 cases); dielectric constant κ 3% low and 37% (76 cases); Tauc gap 13% low and 23% (31 cases, and 1 with no value). Over amorphous materials of all sorts, they were 1% high and 2% for 50 bond lengths, and 1% high and 13% for 53 coordination numbers. No formation energy or thermal conductivity was compared.", "properties": {"density": {"bar": "met", "least_change_taken_as_resolved": "12%"}, "Young's modulus": {"bar": "missed, with an error in a change of 21% (23% among films), against a bar of 11% and 64% for predicting no change", "least_change_taken_as_resolved": "26%"}, "refractive index": {"bar": "missed, with an error in a change of 4.1% among films, against a bar of 3.5% and 19% for predicting no change", "least_change_taken_as_resolved": "7%"}, "dielectric constant κ": {"bar": "missed, with an error in a change of 37% (45% among films), against a bar of 15% and 90% for predicting no change", "least_change_taken_as_resolved": "57%"}, "Tauc gap": {"bar": "missed, with an error in a change of 23%, against a bar of 9% and 39% for predicting no change", "least_change_taken_as_resolved": "26%"}, "mean bond length": {"bar": "missed, with an error in a change of 2.7% among films, against a bar of 2% and 22% for predicting no change", "least_change_taken_as_resolved": "4%"}, "mean coordination number": {"bar": "missed, with an error in a change of 13% (15% among films), against a bar of 10% and 69% for predicting no change", "least_change_taken_as_resolved": "17%"}}}, "known_limit": "In the comparison with measurements, five of nine films with much La or Zr had a calculated κ of 1.6 to 1.8 times the measured one, though two of LaLuO₃ had a third too little. So a rise in κ that comes from adding either may not be real.", "atoms_in_the_cell": {"Ba": 5, "O": 65, "Zr": 30}, "density_g_per_cm3": 5.412, "youngs_modulus_gpa": 99.317, "mean_coordination": 6.714, "mean_bond_length_angstrom": 2.268, "formation_energy_ev_per_atom": -3.615, "static_dielectric_constant": 22.526, "refractive_index": 2.114, "tauc_gap_ev": 5.076, "bulk_modulus_gpa": 97.655, "shear_modulus_gpa": 37.323, "electronic_dielectric_constant": 4.321, "hse06_gap_between_levels_at_gamma_ev": 4.752, "failures": [], "structure_from_the_learned_potential": {"cubic_cell_side_angstrom": 11.142, "positions_angstrom": {"Ba": [[3.693, 0.414, 2.198], [6.127, 0.187, 5.946], [9.694, 0.162, 8.324], [9.595, 3.114, 4.619], [4.464, 7.203, 8.304]], "O": [[7.163, 7.554, 9.232], [3.009, 9.456, 4.088], [8.954, 2.687, 7.697], [4.092, 4.288, 6.375], [4.319, 9.707, 9.685], [2.18, 4.359, 8.225], [6.459, 0.106, 2.76], [3.719, 7.685, 5.907], [9.204, 7.084, 0.058], [0.476, 2.736, 2.584], [0.552, 8.429, 4.555], [8.063, 2.102, 10.446], [3.264, 1.777, 8.374], [2.182, 8.867, 8.216], [1.826, 5.09, 4.344], [7.509, 6.879, 2.505], [2.634, 9.13, 0.936], [6.344, 3.279, 4.53], [3.438, 3.142, 2.286], [8.975, 10.762, 1.462], [5.888, 2.084, 7.956], [0.43, 5.203, 0.987], [5.125, 2.667, 10.22], [11.142, 0.945, 0.085], [5.438, 5.892, 4.122], [6.018, 0.111, 11.114], [2.825, 7.216, 2.759], [8.997, 2.253, 1.823], [10.833, 3.437, 10.173], [10.452, 5.652, 3.579], [1.083, 10.811, 2.512], [10.868, 8.216, 1.841], [2.386, 3.251, 10.943], [6.074, 4.647, 7.916], [6.819, 6.763, 6.404], [3.326, 10.705, 6.52], [5.053, 8.561, 2.16], [7.429, 8.712, 0.691], [7.901, 5.145, 4.576], [1.957, 2.27, 5.568], [9.984, 0.617, 4.0], [0.548, 10.529, 6.225], [6.221, 8.693, 4.458], [2.993, 0.567, 10.755], [2.981, 5.388, 1.026], [8.711, 8.915, 3.718], [8.595, 10.478, 6.172], [9.395, 7.232, 5.804], [9.885, 8.227, 8.161], [8.842, 5.108, 8.081], [1.17, 7.137, 6.775], [6.249, 10.653, 8.439], [8.469, 9.968, 9.953], [7.7, 4.686, 10.402], [0.204, 5.785, 9.184], [0.248, 9.09, 10.307], [5.394, 7.523, 10.85], [0.496, 2.224, 8.004], [8.554, 4.85, 1.665], [1.291, 0.042, 8.899], [2.385, 7.176, 10.257], [4.054, 5.007, 9.905], [0.006, 4.619, 6.278], [6.239, 2.877, 1.655], [5.642, 5.418, 1.281]], "Zr": [[9.974, 10.054, 4.946], [2.187, 9.015, 6.054], [9.181, 3.513, 0.234], [7.742, 7.202, 4.561], [10.724, 0.93, 2.073], [6.758, 4.598, 2.86], [8.385, 6.97, 7.767], [7.167, 6.542, 0.253], [1.308, 1.792, 10.004], [10.607, 4.006, 8.176], [1.507, 8.871, 2.697], [1.772, 4.249, 2.46], [3.733, 7.361, 0.849], [1.865, 5.154, 10.304], [0.033, 6.509, 5.235], [0.539, 7.707, 8.726], [4.384, 7.774, 4.026], [9.588, 9.184, 0.208], [4.243, 3.619, 8.433], [10.129, 6.333, 1.752], [1.867, 0.819, 6.995], [7.391, 3.319, 8.775], [2.083, 4.112, 6.086], [7.315, 1.149, 1.189], [4.861, 0.71, 9.408], [6.02, 4.784, 5.785], [6.486, 9.394, 10.038], [6.983, 9.323, 2.568], [2.318, 9.837, 10.101], [4.45, 3.827, 0.62]]}}, "structure_relaxed_by_dft": {"cubic_cell_side_angstrom": 11.105, "positions_angstrom": {"Ba": [[3.635, 0.515, 2.286], [6.104, 0.156, 5.905], [9.686, 0.137, 8.29], [9.535, 3.071, 4.588], [4.426, 7.159, 8.261]], "O": [[7.161, 7.484, 9.233], [3.018, 9.424, 4.039], [8.922, 2.624, 7.688], [4.106, 4.29, 6.408], [4.304, 9.693, 9.622], [2.194, 4.41, 8.245], [6.416, 0.128, 2.738], [3.734, 7.657, 5.876], [9.167, 7.053, 0.062], [0.428, 2.723, 2.611], [0.577, 8.377, 4.529], [8.11, 2.14, 10.449], [3.253, 1.802, 8.334], [2.189, 8.856, 8.173], [1.94, 5.091, 4.455], [7.576, 6.846, 2.484], [2.634, 9.047, 0.904], [6.335, 3.288, 4.549], [3.302, 3.207, 2.325], [8.92, 10.722, 1.443], [5.882, 2.11, 7.971], [0.155, 5.079, 0.908], [5.098, 2.682, 10.234], [0.031, 0.958, 0.086], [5.486, 5.916, 4.14], [6.028, 0.125, 11.047], [2.796, 7.159, 2.747], [8.97, 2.242, 1.835], [10.891, 3.39, 10.051], [10.746, 5.514, 3.481], [1.096, 10.771, 2.5], [10.807, 8.183, 1.845], [2.413, 3.227, 10.848], [6.04, 4.678, 7.983], [6.788, 6.778, 6.417], [3.371, 10.646, 6.473], [5.062, 8.462, 2.122], [7.393, 8.668, 0.672], [7.917, 5.148, 4.573], [2.088, 2.21, 5.46], [9.933, 0.567, 3.989], [0.576, 10.49, 6.176], [6.19, 8.709, 4.429], [2.988, 0.573, 10.715], [2.768, 5.369, 1.045], [8.683, 8.873, 3.685], [8.575, 10.356, 6.168], [9.39, 7.187, 5.737], [9.876, 8.216, 8.095], [8.739, 5.046, 7.963], [1.205, 7.093, 6.755], [6.224, 10.614, 8.377], [8.437, 9.903, 9.879], [7.792, 4.694, 10.414], [0.096, 5.766, 9.096], [0.24, 9.089, 10.258], [5.336, 7.528, 10.762], [0.577, 2.279, 7.811], [8.523, 4.752, 1.777], [1.279, 0.063, 8.824], [2.285, 7.119, 10.188], [4.028, 5.054, 9.982], [0.007, 4.578, 6.225], [6.152, 2.89, 1.679], [5.546, 5.463, 1.299]], "Zr": [[9.964, 9.96, 4.938], [2.202, 8.971, 6.019], [9.288, 3.55, 0.294], [7.686, 7.203, 4.564], [10.678, 0.904, 2.069], [6.705, 4.595, 2.877], [8.375, 6.952, 7.746], [7.098, 6.537, 0.194], [1.325, 1.802, 9.911], [10.529, 3.974, 8.096], [1.503, 8.826, 2.654], [1.607, 4.341, 2.543], [3.7, 7.261, 0.811], [1.721, 5.102, 10.279], [0.095, 6.448, 5.222], [0.561, 7.678, 8.701], [4.366, 7.751, 3.982], [9.551, 9.146, 0.193], [4.233, 3.659, 8.502], [9.944, 6.337, 1.829], [1.908, 0.807, 6.918], [7.39, 3.314, 8.8], [2.103, 4.022, 6.127], [7.281, 1.205, 1.179], [4.855, 0.733, 9.365], [6.022, 4.783, 5.831], [6.439, 9.377, 9.996], [6.96, 9.314, 2.54], [2.31, 9.83, 10.06], [4.343, 3.834, 0.672]]}}, "run_times": ["melt and quench on the learned potential PET-MAD-S 1.6 (with VASP's single points, to correct its pressure), 6 runs (100 atoms): 6,893 to 9,572 s each on 4 vCPUs (AMD EPYC).", "r²SCAN+rVV10 relaxation in VASP, 6 runs (100 atoms): 499 to 1,782 s each on 16 vCPUs (AMD EPYC, Intel Xeon).", "r²SCAN response to a field in VASP, 4 runs (100 atoms): 2,484 to 2,811 s each on 16 vCPUs (AMD EPYC).", "r²SCAN+rVV10 force constants in VASP, 4 runs (100 atoms): 544 to 877 s each on 16 vCPUs (AMD EPYC, Intel Xeon).", "r²SCAN+rVV10 elastic constants in VASP, 6 runs (100 atoms): 800 to 1,461 s each on 16 vCPUs (AMD EPYC, Intel Xeon).", "HSE06 levels in VASP, 4 runs (100 atoms): 276 to 502 s each on 16 vCPUs (AMD EPYC, Intel Xeon).", "r²SCAN optical spectrum in VASP, 4 runs (100 atoms): 848 to 1,256 s each on 16 vCPUs (AMD EPYC)."]}